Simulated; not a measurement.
{"reaction": "[WOF₃(OH)(H₂O)] + e⁻ ⇌ [WOF₃(OH)(H₂O)]⁻", "what": "Reduction of W(VI) with 3 × fluoride, at a net charge of 0, to W(V), with no proton", "ligand": {"name": "fluoride", "as_a_neutral_molecule": "HF", "SMILES_without_its_movable_protons,_and_with_its_donors_numbered": "[F-:1]"}, "about": "An equilibrium in water at 25 °C and infinite dilution, of the sort that decides what wet etches, cleans and polishes dissolve and keep in solution. A complex here has one central atom, and is given in its lowest form found, with whatever number of bound waters that has. Ions and ligands are crossed to fill series, so many of these species would really precipitate, polymerise or react further, or form too slowly to be seen, and none of that is considered.", "series": ["Reduction of M(VI) with 3 × fluoride, at a net charge of 0, to M(V), with no proton", "Reduction of W(VI) with 3 × L, at a net charge of 0, to W(V), with no proton", "Reduction of W(VI) with n × fluoride, at a net charge of 0, to W(V), with no proton", "Reduction of W(VI) with 3 × fluoride, at a net charge of q, to W(V), with no proton"], "method": {"solvent": "There are two models of the water, both inside a continuum. The fuller one gives each solute 12 explicit outer waters, beyond any that are bound to its centre. The other has no outer waters. The continuum has no hydrogen bonds, and hydrates small or highly charged ions too weakly, so without outer waters a reaction that neutralises charge is often too favourable by many powers of ten.", "structures": "The learned potential OrbMol-v2, with a cheap continuum and corrections from DFT, searched the number of bound waters, the donors, the protons' places, the shape and the conformation. The lowest forms were then relaxed in B3LYP-D4 by PySCF, in C-PCM water with SMD's radii, with def2-SVP on H to F, def2-TZVP on heavier atoms (less the main groups' f functions), and diffuse functions on N, chalcogens and halogens. They were ranked by their free energy in ωB97M-V, the main method, less 8 kJ/mol for each bound water, which is our estimate of its gain from outer waters. The lowest was given outer waters, as were any close second and any likely form with one or two more bound waters, which may last only among outer ones. The lowest of those was then taken, by that method and the potential's vibrations, or by DFT's own where those were in doubt. It's used in every method. The model with no outer waters uses the form from which that cluster was begun, which needn't be its own lowest. Except under its clusters, a species is described below as it is with no outer waters.", "outer_waters": "The learned potential searched about 250 arrangements of the outer waters on that form, and B3LYP-D4 relaxed the whole of the likeliest cluster in which the solute keeps its protons and ligands. Its vibrations are from one-sided differences of DFT's forces, less the potential's estimate of their anharmonic error. A solute X has the chemical potential of X(H₂O)₁₂, less that of (H₂O)₁₂ at a twelfth of the liquid's concentration. One minimum so stands for the liquid's many arrangements. Bound waters may come off as it relaxes, which leaves more than 12 outer ones, and those further ones are subtracted at water's own chemical potential. The solute's conformation isn't searched again among the waters, so it may keep an inner hydrogen bond that they would really open. A free ligand, or an ion with only water's ligands, usually has the mean of two or three independent searches. Any CCSD(T) value with outer waters is ωB97M-V's, plus what CCSD(T) changes in the reaction without them, in which each proton is for this counted as H₃O⁺ less H₂O. There is none if a species has another form among the waters.", "free_energies": "All methods share the terms for nuclear motion: a rigid rotor with B3LYP-D4's unscaled harmonic vibrations, from differences of its forces, with Grimme's free-rotor entropy for modes under about 100 cm⁻¹. Small imaginary wavenumbers, which waters' nearly free turns often give, count as real. The terms include the spin's multiplicity and the symmetry number, which for a complex and its clusters is that of its donors on the nearest ideal polyhedron, halved if it's chiral and its ligand isn't. A linear complex has the whole molecule's, if that is larger. Other forms, conformers and orbital degeneracy aren't counted. Solutes are at 1 mol/L, and water is the pure liquid.", "stand_ins": "So it searched again, with a closed-shell element standing in for the centre, for the outer waters of [WOF₃(OH)(H₂O)], and for the forms and outer waters of [WOF₃(OH)(H₂O)]⁻. DFT relaxed both results with the real element, and the second was taken if it was clearly lower or a new form.", "energies": "Final energies are single points by PySCF, in the def2-TZVPD basis with density fitting, in SMD's continuum of water at 25 °C, with SMD18's radii for Br and I and at least 2 Å for each metal. Elements past Kr have def2's scalar-relativistic core potentials, and there is no other relativity, no spin–orbit coupling and no counterpoise correction. The second continuum is C-PCM, with 1.2 times the van der Waals radii (1.32 Å for H, and at least 2.4 Å for metals) and no surface tensions. The values in a vacuum are on the same structures. There most ions with two or more negative charges don't bind their last electrons, which only the basis holds in. Open shells are unrestricted. Several fillings of the centre's open shell were tried where its levels lie close.", "water": "With outer waters, a water molecule's chemical potential is the step from (H₂O)₁₂ to (H₂O)₁₃, by the means of about 16 searches of each. Without them, it's that of one molecule in the continuum, at 55.34 mol/L.", "protons": "With outer waters, the proton's chemical potential is calculated, as the step from (H₂O)₁₂ to H⁺(H₂O)₁₂. Without them it isn't calculated: its hydration free energy is −1112.5 kJ/mol, which Tissandier and colleagues derived from measurements (as given by Kelly, Cramer and Truhlar, J. Phys. Chem. B 111, 408).", "electrons": "The electron is at the standard hydrogen electrode, with H₂ gas at 1 bar calculated in the same method.", "properties": "Charges, spins and Wiberg's bond orders are of ωB97M-V's orbitals in SMD, in intrinsic atomic orbitals that are built on the free atoms' Hartree–Fock orbitals. The frontier levels are that calculation's too, where the lowest empty one is often a diffuse state, and the dipole is about the centre of mass.", "tests": "Of 464 species that were searched again with twice the starts, 13 came out over 14 kJ/mol lower with outer waters, which is 2.5 powers of ten in a constant, and 13 as much higher. The largest fall was 25 kJ/mol. Of 925 searches of outer waters on ions that had several, 1 ended over 25 kJ/mol above their middle one, or the lower of two. Such a stray is left out, but wouldn't be noticed in a complex with a ligand, which nearly always has only one. In 189 reactions with no outer waters, ωB97M-V/def2-QZVPPD was 2.9 kJ/mol from the main method on average (4.2% of their free energies' mean size). In 189 reactions with no outer waters, ωB97M-V by Psi4 was 0.9 kJ/mol from the main method on average (1.3% of their free energies' mean size).", "runs": "The runs below include those on rival forms, whose warnings needn't apply to the forms that are used."}, "results": [{"model": "with 12 outer waters", "equation": "[WOF₃(OH)(H₂O)] + e⁻ ⇌ [WOF₃(OH)(H₂O)]⁻", "known_error": "Against 76 potentials that were measured, or follow from measured constants, ωB97M-V's values with 12 outer waters were 0.20 V off on average (34% of their mean size), with a mean error of +0.12. The other methods' average misses were: PBE0-D3(BJ) 0.19, r²SCAN-D4 0.31, CCSD(T) 0.08 (on 12). Between like-charged cases that differ only in the ion or the ligand, the 104 changes were off by 35% of their measured mean size, and 96% of the 83 of 0.2 V or more had the right sign. Within one oxidation state, the 46 changes were off by 14% of their measured mean size, and 100% of the 35 of 0.2 V or more had the right sign. The check of ωB97M-V, whose marks were 0.3 V, 50% and 85%, was passed. For the 5 with this case's charges, the mean error was +0.05, with a standard deviation of 0.33. Too few have this ion or this ligand to give an error for those.", "scatter": "Independent searches of one solute's outer waters scatter by about 6 kJ/mol, which here is a standard deviation of about 0.08 in the value.", "standard potential against the hydrogen electrode, in V": {"ωB97M-V": -0.28, "PBE0-D3(BJ)": -0.42, "r²SCAN-D4": -0.69}, "agreement": "The 3 methods agree in sign, and span 0.41, or 146% of ωB97M-V's value. They share the structures and the model of the water, whose errors aren't in that spread."}, {"model": "with no outer waters", "equation": "[WOF₃(OH)(H₂O)] + e⁻ ⇌ [WOF₃(OH)(H₂O)]⁻", "known_error": "Against 76 potentials that were measured, or follow from measured constants, ωB97M-V's values with no outer waters were 0.47 V off on average (83% of their mean size), with a mean error of +0.43. The other methods' average misses were: PBE0-D3(BJ) 0.36, r²SCAN-D4 0.27, LC-ωPBE-D3(BJ) 0.44, CCSD(T) 0.29 (on 12). Between like-charged cases that differ only in the ion or the ligand, the 104 changes were off by 29% of their measured mean size, and 99% of the 83 of 0.2 V or more had the right sign. Within one oxidation state, the 46 changes were off by 18% of their measured mean size, and 100% of the 35 of 0.2 V or more had the right sign. The check of ωB97M-V, whose marks were 0.3 V, 50% and 85%, was missed. For the 5 with this case's charges, the mean error was +0.32, with a standard deviation of 0.23. Too few have this ion or this ligand to give an error for those.", "standard potential against the hydrogen electrode, in V": {"ωB97M-V": -0.11, "PBE0-D3(BJ)": -0.37, "r²SCAN-D4": -0.65, "LC-ωPBE-D3(BJ)": -0.21}, "agreement": "The 4 methods agree in sign, and span 0.54, or 491% of ωB97M-V's value. They share the structures and the model of the water, whose errors aren't in that spread.", "in_another_continuum": {"ωB97M-V in C-PCM": -0.06}}], "free_energy's_parts_kJ_per_mol, with H₂ as the reductant": {"ωB97M-V energy in a vacuum": 1336.9, "ωB97M-V SMD solvation": -189.3, "the protons' cited hydration": -1112.5, "B3LYP-D4 nuclear motion, with spin and symmetry": -24.4, "total with no outer waters": 10.7, "ωB97M-V change to the model with outer waters": 16.1, "total with 12 outer waters": 26.8}, "species": [{"species": "[WOF₃(OH)(H₂O)]", "spin": "singlet", "coordination_number": 6, "shape": "distorted octahedral", "opposite_each_other": ["F and F", "F and OH", "H₂O and O"], "bonds_to_the_centre": [{"donor": "F", "B3LYP-D4_lengths_Å": [1.898, 1.899, 1.914], "ωB97M-V_bond_orders": [0.67, 0.67, 0.63]}, {"donor": "O", "B3LYP-D4_lengths_Å": [1.7], "ωB97M-V_bond_orders": [1.87]}, {"donor": "OH", "B3LYP-D4_lengths_Å": [1.872], "ωB97M-V_bond_orders": [0.99]}, {"donor": "H₂O", "B3LYP-D4_lengths_Å": [2.337], "ωB97M-V_bond_orders": [0.21]}], "ωB97M-V_charges_e": {"W": 2.28, "F, on average": -0.53, "O": -0.56, "OH": -0.29, "H₂O": 0.15}, "most_positive_proton": {"on": "O", "ωB97M-V_charge_e": 0.443, "B3LYP-D4_bond_length_Å": 0.973}, "ωB97M-V_levels_eV": {"highest filled": -12.179, "lowest empty": -0.556}, "ωB97M-V_dipole_D": 9.75, "ωB97M-V_SMD_solvation_energy_kJ_per_mol": -99.8, "B3LYP-D4_zero_point_energy_kJ_per_mol": 125.0, "symmetry_number": 1, "searched": {"relaxations by the learned potential": 352, "constitutions ranked by DFT": 15, "forms that DFT began to relax": 5}, "B3LYP-D4_harmonic_wavenumbers_cm⁻¹": "94 125 153 173 194 221 232 272 292 301 306 413 457 558 593 608 623 639 752 1014 1594 3737 3747 3807", "B3LYP-D4_atoms_Å": "W 0.000 0.000 0.000; F 0.815 1.606 0.648; F -0.720 1.129 -1.345; F 0.345 -0.651 1.750; O 1.312 -0.678 -0.842; O -1.255 -1.346 -0.339; O -1.772 0.982 1.165; H -2.175 -1.341 -0.018; H -2.101 0.522 1.956; H -2.563 1.223 0.654", "its_clusters_with_outer_waters": [{"hydrogen_bonds_given_to_the_outer_waters": 3, "hydrogen_bonds_taken_from_them": 2, "ωB97M-V_charge_on_them_e": 0.31, "B3LYP-D4_bonds_to_the_centre_Å": {"F": [1.907, 1.913, 1.936], "O": [1.713], "OH": [1.838], "H₂O": [2.268]}, "ωB97M-V_chemical_potential_less_that_with_no_outer_waters_kJ_per_mol": -10.0}], "the_first_cluster's_B3LYP-D4_atoms_Å": "W 0.000 0.000 0.000; F 1.206 1.491 -0.264; F -1.360 1.340 0.134; F 1.620 -0.954 0.321; O -0.249 -0.380 -1.652; O -0.985 -1.342 0.780; O 0.326 0.690 2.135; H -0.830 -1.810 1.722; H 0.876 0.082 2.700; H -0.512 0.855 2.661; O -3.739 1.660 1.546; H -3.099 1.921 0.862; H -4.440 2.331 1.528; O 1.405 -0.182 6.224; H 1.504 0.791 6.094; H 0.455 -0.286 6.478; O 1.417 2.571 5.794; H 0.431 2.630 5.771; H 1.701 2.782 4.892; O -1.899 1.103 3.540; H -2.155 0.216 3.907; H -2.617 1.354 2.916; O -1.307 -0.212 6.864; H -1.767 -0.667 6.123; H -1.403 0.741 6.651; O -3.904 -1.079 0.965; H -3.950 -0.114 1.142; H -2.952 -1.251 0.842; O 1.616 -1.059 3.724; H 2.529 -1.331 3.549; H 1.579 -0.762 4.682; O -0.538 -2.462 2.953; H -0.409 -3.440 2.839; H 0.321 -2.077 3.268; O -1.325 2.425 5.822; H -1.919 3.164 6.019; H -1.612 2.064 4.944; O -4.731 -2.180 3.337; H -4.478 -1.797 2.458; H -5.552 -1.726 3.582; O -2.439 -1.348 4.589; H -1.776 -1.851 4.062; H -3.317 -1.649 4.249; O -0.287 -5.130 2.592; H -0.234 -5.628 3.424; H 0.518 -5.375 2.109"}, {"species": "[WOF₃(OH)(H₂O)]⁻", "spin": "doublet", "spins_tried": ["doublet"], "ωB97M-V_⟨S²⟩": 0.754, "coordination_number": 6, "shape": "distorted octahedral", "opposite_each_other": ["F and F", "F and OH", "H₂O and O"], "bonds_to_the_centre": [{"donor": "F", "B3LYP-D4_lengths_Å": [1.971, 1.974, 1.988], "ωB97M-V_bond_orders": [0.55, 0.55, 0.52]}, {"donor": "O", "B3LYP-D4_lengths_Å": [1.722], "ωB97M-V_bond_orders": [1.77]}, {"donor": "OH", "B3LYP-D4_lengths_Å": [1.97], "ωB97M-V_bond_orders": [0.71]}, {"donor": "H₂O", "B3LYP-D4_lengths_Å": [2.404], "ωB97M-V_bond_orders": [0.18]}], "ωB97M-V_charges_e": {"W": 2.0, "F, on average": -0.63, "H₂O": 0.12, "O": -0.71, "OH": -0.51}, "ωB97M-V_spin_on_the_centre": 0.93, "most_positive_proton": {"on": "O", "ωB97M-V_charge_e": 0.431, "B3LYP-D4_bond_length_Å": 0.971}, "ωB97M-V_levels_eV": {"highest filled": -7.33, "lowest empty": 0.873}, "ωB97M-V_dipole_D": 6.69, "ωB97M-V_SMD_solvation_energy_kJ_per_mol": -289.1, "B3LYP-D4_zero_point_energy_kJ_per_mol": 120.8, "symmetry_number": 1, "searched": {"relaxations by the learned potential": 352, "constitutions ranked by DFT": 13, "forms that DFT began to relax": 20}, "other_forms": [{"form": "[WOF₃(OH)]⁻", "spin": "doublet", "shape": "trigonal bipyramidal", "donors": {"F": 3, "O": 1, "OH": 1}, "free_energy_above_it_with_no_outer_waters_kJ_per_mol": {"ωB97M-V": 4.7, "PBE0-D3(BJ)": -2.3, "r²SCAN-D4": 3.8, "LC-ωPBE-D3(BJ)": 1.4}}], "B3LYP-D4_harmonic_wavenumbers_cm⁻¹": "109 132 136 152 179 189 207 213 252 254 256 372 402 498 512 532 555 590 795 954 1568 3752 3756 3829", "B3LYP-D4_atoms_Å": "W 0.000 0.000 0.000; F 0.631 0.959 1.605; F -0.155 -1.421 -1.357; F -1.079 -1.152 1.209; O 1.528 -1.629 0.889; O -1.184 1.114 -0.568; O 1.674 0.564 -0.872; H 1.293 -1.984 1.762; H 1.860 0.120 -1.715; H 2.448 -1.328 0.967", "its_clusters_with_outer_waters": [{"hydrogen_bonds_given_to_the_outer_waters": 3, "hydrogen_bonds_taken_from_them": 6, "ωB97M-V_charge_on_them_e": -0.09, "B3LYP-D4_bonds_to_the_centre_Å": {"F": [1.98, 2.009, 2.013], "O": [1.721], "OH": [1.973], "H₂O": [2.245]}, "ωB97M-V_chemical_potential_less_that_with_no_outer_waters_kJ_per_mol": -1.0}], "the_first_cluster's_B3LYP-D4_atoms_Å": "W 0.000 0.000 0.000; F 0.291 1.343 1.465; F 0.259 -1.410 -1.366; F -0.200 -1.452 1.379; O 2.118 -0.536 0.518; O -1.679 0.313 -0.208; O 0.828 1.294 -1.238; H 2.424 -0.753 1.443; H 0.740 1.147 -2.218; H 2.912 -0.295 -0.022; O 2.722 -1.623 -2.678; H 1.851 -1.571 -2.235; H 3.306 -1.051 -2.136; O 0.557 1.345 -3.924; H 1.283 0.859 -4.381; H 0.803 2.298 -3.948; O -0.041 3.896 -1.107; H 0.181 2.932 -1.094; H 0.486 4.252 -0.371; O 1.401 1.030 3.956; H 0.946 1.167 3.100; H 1.998 1.813 4.034; O 2.894 -1.043 3.019; H 3.837 -0.854 3.135; H 2.419 -0.292 3.461; O 3.014 3.278 3.811; H 2.716 3.452 2.882; H 3.950 3.038 3.734; O 1.071 4.094 -3.634; H 2.017 4.284 -3.547; H 0.718 4.135 -2.711; O 4.221 0.110 -1.059; H 5.108 0.005 -0.683; H 4.041 1.083 -1.101; O 2.505 -0.272 -5.036; H 3.358 0.160 -5.191; H 2.628 -0.791 -4.199; O 1.913 3.611 1.314; H 2.487 3.376 0.552; H 1.289 2.858 1.362; O -0.446 -1.251 4.110; H 0.151 -0.514 4.329; H -0.371 -1.328 3.136; O 3.164 2.593 -1.000; H 2.286 2.135 -1.119; H 3.235 3.207 -1.747"}], "run_times": ["a search by a learned potential (OrbMol-v2, with a cheap continuum), with single points by B3LYP-D4 in C-PCM water in PySCF, 2 runs (3 to 13 atoms): 18 to 144 s each on 8 vCPUs (AMD EPYC).", "relaxation of the likeliest forms by B3LYP-D4 in C-PCM water, in PySCF, 2 runs (3 to 10 atoms): 17 to 204 s each on 4 vCPUs (AMD EPYC).", "a search by a learned potential (OrbMol-v2, with a cheap continuum), with single points and forces by B3LYP-D4 in C-PCM water in PySCF, 2 runs (10 to 13 atoms): 155 to 175 s each on 8 vCPUs (AMD EPYC).", "vibrations by B3LYP-D4 in C-PCM water, in PySCF, 4 runs (2 to 10 atoms): 5 to 270 s each on 4 vCPUs (AMD EPYC, Intel Xeon).", "def2-TZVPD single points in PySCF, in four functionals in SMD water, and in ωB97M-V also in C-PCM and a vacuum, 9 runs (2 to 10 atoms): 5 to 303 s each on 4 vCPUs (AMD EPYC, Intel Xeon).", "a search for forms with more bound waters by a learned potential (OrbMol-v2, with a cheap continuum), with single points by B3LYP-D4 in C-PCM water in PySCF (13 atoms): 36 s on 8 vCPUs (AMD EPYC).", "a search of outer waters by a learned potential (OrbMol-v2, with a cheap continuum), 2 runs (46 atoms): 704 to 775 s each on 32 vCPUs (AMD EPYC).", "relaxation with outer waters by B3LYP-D4 in C-PCM water, in PySCF, 4 runs (46 atoms): 618 to 1,388 s each on 16 vCPUs (AMD EPYC, Intel Xeon).", "a search of outer waters by a learned potential (OrbMol-v2, with a cheap continuum), with a closed-shell stand-in for the centre, 2 runs (46 atoms): 842 to 1,185 s each on 32 vCPUs (AMD EPYC, Intel Xeon).", "vibrations with outer waters by B3LYP-D4 in C-PCM water, in PySCF, 4 runs (46 atoms): 1,240 to 1,682 s each on 32 vCPUs (AMD EPYC, Intel Xeon).", "def2-TZVPD single points in PySCF, in three functionals in SMD water, 2 runs (46 atoms): 842 to 1,322 s each on 16 vCPUs (AMD EPYC, Intel Xeon).", "relaxation of the likeliest forms by B3LYP-D4 in C-PCM water, in PySCF, 2 runs (10 atoms): 394 to 828 s each on 8 vCPUs (AMD EPYC, Intel Xeon).", "a search by a learned potential (OrbMol-v2, with a cheap continuum and a closed-shell stand-in for the centre), with single points and forces by B3LYP-D4 in C-PCM water in PySCF (13 atoms): 208 s on 8 vCPUs (AMD EPYC).", "vibrations by B3LYP-D4 in C-PCM water, in PySCF (10 atoms): 122 s on 16 vCPUs (AMD EPYC).", "relaxation by B3LYP-D4 in C-PCM water, in PySCF (2 atoms): 17 s on 4 vCPUs (AMD EPYC)."]}